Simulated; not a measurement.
{"material": "amorphous Mo₅₈Ti₁₆P₁₄Nb₁₂", "nominal_atomic_percent": {"Mo": 58.0, "Nb": 12.0, "P": 14.0, "Ti": 16.0}, "how_its_cells_were_made": "The learned potential PET-MAD-S 1.6 cooled 6 melts of about 100 atoms (starting temperature 2500 to 2600 K) at 28 to 29 K/ps, with its pressure corrected to DFT's, to 45% of their starting temperature, and then to 300 K in a few ps. VASP, in r²SCAN at one k-point, without spin, then relaxed each glass's atoms and volume at 0 K. So fast a quench leaves more disorder than a real glass has, and the composition may really crystallise or unmix.", "cell": "Number 4 of 6. One cell's values scatter about the glass's.", "atoms_in_the_cell": {"Mo": 58, "Nb": 12, "P": 14, "Ti": 16}, "structure": {"method": "A learned potential's quench, relaxed in r²SCAN by VASP.", "cubic_cell_side_angstrom": 11.654, "positions_angstrom": {"Mo": [[7.26, 1.05, 1.05], [2.07, 6.76, 1.69], [6.84, 8.34, 1.28], [9.26, 4.54, 11.46], [7.2, 7.44, 8.54], [2.08, 8.83, 11.22], [1.86, 1.4, 11.22], [2.86, 1.7, 8.4], [9.64, 7.27, 0.81], [5.65, 4.89, 4.03], [2.26, 4.24, 0.28], [10.94, 8.79, 10.18], [1.98, 1.95, 5.33], [11.57, 7.77, 3.13], [11.22, 5.1, 1.45], [9.17, 3.33, 2.14], [1.84, 0.22, 2.25], [5.15, 3.4, 8.46], [6.17, 8.04, 4.06], [5.23, 4.28, 10.99], [7.36, 2.59, 9.95], [1.53, 10.62, 9.11], [10.52, 8.49, 5.34], [9.26, 10.7, 5.42], [8.82, 8.37, 3.18], [6.31, 1.68, 3.41], [5.12, 1.16, 10.43], [0.19, 6.0, 8.51], [7.67, 3.26, 7.1], [0.71, 3.5, 7.13], [3.57, 11.45, 6.67], [4.02, 10.62, 9.08], [2.6, 4.81, 9.29], [7.53, 11.47, 10.13], [4.89, 6.22, 9.01], [0.14, 5.94, 5.75], [3.87, 9.37, 4.75], [6.94, 3.57, 1.09], [10.7, 10.61, 7.61], [9.33, 1.1, 3.28], [10.9, 10.54, 2.89], [9.61, 6.44, 9.75], [9.83, 3.65, 8.58], [5.96, 0.84, 7.91], [6.05, 10.62, 0.23], [2.16, 9.41, 2.38], [11.46, 2.24, 1.17], [7.4, 4.95, 9.1], [4.34, 4.63, 1.82], [6.99, 6.38, 11.21], [0.23, 11.16, 0.06], [8.18, 8.9, 10.43], [2.57, 7.78, 9.03], [7.39, 10.18, 7.86], [5.84, 10.88, 5.34], [9.15, 6.23, 6.88], [8.18, 3.6, 4.53], [7.62, 10.69, 3.27]], "Nb": [[4.28, 1.83, 1.29], [11.58, 1.37, 9.2], [10.52, 1.61, 6.11], [0.11, 3.93, 10.33], [4.99, 8.46, 7.16], [1.87, 2.96, 2.58], [4.96, 10.46, 2.56], [7.73, 8.54, 5.92], [8.93, 0.93, 8.21], [9.55, 1.61, 11.24], [2.64, 6.21, 7.02], [9.18, 10.34, 0.88]], "P": [[1.03, 0.52, 7.11], [3.17, 3.68, 6.96], [3.49, 2.84, 10.43], [0.89, 5.46, 3.45], [10.04, 11.03, 10.04], [2.56, 9.21, 6.94], [4.16, 2.92, 3.63], [4.31, 6.76, 5.16], [4.19, 8.76, 0.86], [7.74, 6.21, 4.71], [9.48, 8.45, 8.02], [11.62, 8.82, 0.94], [0.14, 1.08, 3.72], [10.1, 4.14, 6.13]], "Ti": [[7.66, 1.03, 5.62], [3.67, 0.53, 4.09], [11.26, 3.43, 4.08], [0.37, 8.3, 7.42], [4.33, 7.17, 2.7], [7.56, 5.87, 2.22], [0.77, 6.57, 11.05], [6.13, 5.68, 6.58], [3.81, 6.55, 11.37], [2.84, 4.73, 4.73], [5.16, 2.5, 5.9], [3.31, 10.97, 0.03], [5.34, 8.69, 10.21], [9.95, 5.8, 3.8], [1.92, 7.64, 4.71], [1.01, 10.51, 5.09]]}}, "density": {"method": "The volume that VASP's r²SCAN gave after the learned potential's quench.", "known_error": "Against 31 measured amorphous metals it was 3% high on average, and its root-mean-square error in a change was 9%.", "g_per_cm3": 8.27}, "resistivity": {"method": "Calculated by the Kubo–Greenwood formula, in r²SCAN without spin, by our plane-wave PAW DFT code, at 500 eV on a shifted 3×3×3 mesh. The formula's delta function is broadened to a half-width of 0.1 eV at 1/e of its height. The conductivity is averaged over the axes. The structure is VASP's relaxed one, with no thermal motion, so the temperature enters only by the Fermi function. Spin–orbit coupling, localisation beyond the cell, and a real sample's impurities, voids and surfaces are left out.", "known_error": "It narrowly missed our bar on 93 measured amorphous metals with under 40% of Mn, Fe and Co. It was about 10% low on average, and the root-mean-square error of the logarithm was 26% (32% among films), against 53% for one constant. By a split made afterwards, the 71 that are based on transition metals give 21% against 28%, with 83% of clearly different pairs in the right order, where our bar is 85%. All ten that measure over 300 µΩ cm came out at 0.4 to 0.7 of that. Only one of the 93 held nitrogen, and none was a boride or phosphide of an early transition metal.", "at_300_k_microohm_cm": 143.0, "at_other_broadenings_microohm_cm": {"0.05 eV": 148.0, "0.2 eV": 139.0, "0.4 eV": 132.0}, "notes_on_the_results": {"cautions": ["Among the checked alloys that were calculated at 100 to 200 µΩ cm, one constant did as well as this method (22%), so a small difference from another such alloy may not be real."]}}, "density_of_states": {"method": "Our sums over the same levels, in r²SCAN without spin, by our plane-wave PAW DFT code, each broadened by exp(−x²/s²) with s = 0.15 eV, and counting both spins.", "known_error": "It wasn't checked against measurements. A measured Sommerfeld coefficient is larger than the bare one, by the electrons' coupling to vibrations and spins.", "at_the_fermi_level_per_ev_and_atom": 0.75}, "run_times": ["r²SCAN ground state and Kubo–Greenwood sums in our DFT code (100 atoms): 297 s on 16 vCPUs (AMD EPYC)."]}